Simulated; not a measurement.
{"formula": "ZnWO4", "space_group": "P2/c", "property": "point defect", "of": {"defect": "interstitial H"}, "method": {"name": "HSE06 supercell at one k-point, with the atoms held where r²SCAN left them after a search in PBEsol, and corrected for its size", "program": "VASP 6.6.1, with our DFT code for the band gap and the permittivities, and pydefect 0.10.1 for the correction", "known_error": "This sort of defect wasn't checked systematically, but donors' levels deeper than 0.1 eV were 0.3 eV from measured ones on average, and anion vacancies' 0.5 eV."}, "notes": ["Charges from +1 to −1 were calculated, in a supercell of 96 atoms whose images lie 11.0 Å apart. There, at one mean-value k-point, away from Γ, VASP relaxed twelve defect structures with PBEsol, and then, with r²SCAN, the best at each charge that the defect held. A relaxation stops, often at its first step in the second functional, once it is predicted to gain under 4 meV more in the first or 8 meV in the second, and that gain is counted. One that runs out of steps may have up to 50 meV left. The size correction (after Kumagai and Oba) uses a static permittivity of 14 to 22 by axis.", "Only its likeliest places were calculated, so a lower one may have been missed. Only the nearest neighbours are listed, so longer bonds may be left out.", "In such a compound of W, HSE06's gap may be too wide as well as too narrow, and the levels' depths err with it.", "The remaining notes are on the crystal's structure and ground state.", "In a wide-gap oxide of Ti, V, Nb, Ta, Mo or W, the gap in r²SCAN is typically 0 to 15% below the measured edge of absorption, by our tests."], "caution": "The crystal's structure or ground state is in some doubt; see the notes after the results.", "values": {"host_band_gap_eV": 4.39, "stable_charges": [1, 0], "further_charges_may_be_stable": true, "transition_levels": [{"charges": "+1/0", "above_valence_band_eV": 4.06, "below_conduction_band_eV": 0.32}]}, "structure": {"cell": {"a": 4.675, "b": 5.725, "c": 4.912, "beta": 90.56}, "sites": [["Zn", "2e", 0, 0.1795, 0.25], ["W", "2f", 0.5, 0.683, 0.25], ["O", "4g", 0.2438, 0.124, 0.5969], ["O", "4g", 0.2832, 0.394, 0.0635]], "relaxed_in": "r²SCAN", "starting_structure": "a measured one from the Crystallography Open Database"}, "ground_state": {"method": "r²SCAN", "program": "our DFT code", "energy_above_hull_meV_per_atom": 0, "magnetic_order": "none"}, "notes_on_the_results": {"notes": ["VASP then ran HSE06 on two of the defect's structures and on the perfect cell, with the atoms held. Those are the states that were stable in r²SCAN or might become so, and the hybrid hasn't tested any other charge. The valence-band top is the perfect cell's highest level, moved by r²SCAN's step from its k-point to the true top, and the gap of 4.4 eV is HSE06's by our DFT code. These values leave out spin–orbit coupling, which hardly changes the ground state's gap.", "As the Fermi level rises through the gap, the defect's charge goes from +1 to 0. (+1/0) lies 4.06 eV above the valence-band top and 0.32 eV below the conduction-band bottom. No negative state was found to be stable in the gap (but no starting structure put a second electron into the first one's distortion).", "Counting from the valence-band top, the study from r²SCAN's energies, in the same gap, has (+1/0) at 3.92 eV. That study's energy at a charge of 0 isn't plain r²SCAN's, whose self-interaction tends to spread a carrier. The trapped electron's energy is taken from its orbital, as calculated in the same structure without that carrier.", "At a charge of +1, it has 1 O at 1.04 Å. At a charge of 0, with one unpaired electron and 76% of the atoms' spin on one W, it has 1 O at 1.01 Å.", "With self-interaction taken out, the study in r²SCAN traps an electron 0.47 eV from the conduction-band bottom, at a charge of 0. Methods can differ by half an eV or more on such a carrier, even on one structure.", "The remaining notes are on the crystal's structure and ground state.", "Learned potentials relaxed some other structures of this formula and put them higher, and DFT didn't calculate them, so one may still be lower."]}, "run_times": {"this_property": ["Our DFT code, r²SCAN single point (12 atoms, 72 k-points): 9 s on 4 vCPUs (Intel Xeon Platinum 8259CL).", "Our DFT code, HSE06 single point with band energies (12 atoms, 48 k-points, bands at 5 k-points): 36 s on 16 vCPUs (AMD EPYC).", "Our DFT code, r²SCAN single point with band energies (12 atoms, 160 k-points, bands at 4 k-points): 10 s on 4 vCPUs (Intel Xeon 6975P-C).", "Our DFT code, r²SCAN DFPT Γ-point phonons, permittivity and Born charges with their ground state (12 atoms, 72 k-points, further k-points of its own for the field's response): 55 s on 4 vCPUs (Intel Xeon 6975P-C).", "pydefect, finite-size charge corrections, 20 runs: 2 to 4 s each on 4 vCPUs, summing to 50 s.", "Its runs, timed or not, include those on the perfect crystal, and the semilocal search for the defect's structures."]}}